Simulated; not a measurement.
{"formula": "Mg3InGa7", "space_group": "Cmcm", "property": "electric field gradients and quadrupole couplings", "method": {"name": "r²SCAN", "program": "dft", "known_error": "In our tests on 74 crystals, 83 quadrupole couplings of various elements lay typically 10% from the measured ones, and within 25% four times in five, though small ones can be far off."}, "notes": ["The gradients are for atoms at rest. Vzz is the tensor's principal value of largest size. A coupling is the size of eQVzz/h, for the isotope's tabulated quadrupole moment Q (Stone, IAEA, INDC(NDS)-0833, 2021). A site's number counts its element's sites in the structure's order.", "Spin–orbit coupling is left out, which can move the gradients at and beside In. In our tests it moved some heavy elements' by next to nothing, and Bi's in Bi₂Se₃ by over half."], "caution": "Some of these results are doubtful; see the notes after them.", "structure": {"cell": {"a": 4.105, "b": 19.721, "c": 10.88}, "sites": [["Mg", "4c", 0, 0.2077, 0.25], ["Mg", "8f", 0, 0.0685, 0.5983], ["In", "4c", 0, 0.0639, 0.25], ["Ga", "4c", 0, 0.3571, 0.25], ["Ga", "8f", 0, 0.2158, 0.6204], ["Ga", "8f", 0, 0.3336, 0.5137], ["Ga", "8f", 0, 0.457, 0.5854]], "relaxed_in": "r²SCAN", "starting_structure": "a calculated one from the Alexandria database"}, "values": {"sites": {"Mg1": {"Vzz_1e21_V_per_m2": -1.73, "asymmetry": 0.61, "isotope": "25Mg", "quadrupole_coupling_size_MHz": 8.3, "highest_NQR_line_MHz": 2.34}, "Mg2": {"Vzz_1e21_V_per_m2": -0.36, "asymmetry": 0.74, "isotope": "25Mg", "quadrupole_coupling_size_MHz": 1.73, "highest_NQR_line_MHz": 0.478}, "In": {"Vzz_1e21_V_per_m2": 3.99, "asymmetry": 0.52, "isotope": "115In", "quadrupole_coupling_size_MHz": 74.5, "highest_NQR_line_MHz": 12.1}, "Ga1": {"Vzz_1e21_V_per_m2": 2.38, "asymmetry": 0.53, "Vzz_axis": "along c (towards a neighbouring Ga)", "isotope": "69Ga", "quadrupole_coupling_size_MHz": 9.82, "highest_NQR_line_MHz": 5.13}, "Ga2": {"Vzz_1e21_V_per_m2": -3.42, "asymmetry": 0.81, "Vzz_axis": "at 45° to its shortest bond (to Ga)", "isotope": "69Ga", "quadrupole_coupling_size_MHz": 14.1, "highest_NQR_line_MHz": 7.8}, "Ga3": {"Vzz_1e21_V_per_m2": -6.39, "asymmetry": 0.23, "Vzz_axis": "at 25° to its shortest bond (to Ga)", "isotope": "69Ga", "quadrupole_coupling_size_MHz": 26.4, "highest_NQR_line_MHz": 13.3}, "Ga4": {"Vzz_1e21_V_per_m2": 2.53, "asymmetry": 0.93, "Vzz_axis": "at 50° to its shortest bond (to Ga)", "isotope": "69Ga", "quadrupole_coupling_size_MHz": 10.5, "highest_NQR_line_MHz": 5.93}}}, "ground_state": {"method": "r²SCAN", "program": "dft", "energy_above_hull_meV_per_atom": 103, "magnetic_order": "none"}, "notes_on_the_results": {"notes": ["At Ga4, a coarser mesh of k-points changes the gradient by 5%.", "By Löwdin's projections, Ga2's p orbital along the axis of Vzz holds 0.90 electrons, and the two across it 0.71 each on average; Ga3's p orbital along the axis of Vzz holds 0.80 electrons, and the two across it 0.68 each on average; Ga4's p orbital along the axis of Vzz holds 0.78 electrons, and the two across it 0.87 each on average. These counts move charge from anions to cations, so they compare only between sites with like neighbours, and to about 0.03 electron. In our tests an imbalance of under 0.2 electron followed the gradient poorly.", "At Mg1, Mg2 and In, a coarser mesh of k-points may change the gradient by up to a quarter, or by 0.04 × 10²¹ V/m² where it is small.", "Where the asymmetry is near 1, Vzz's sign and axis say little.", "The remaining notes are on the crystal's structure and ground state.", "The crystal's relaxation moved far from the starting structure."]}, "run_times": {"this_property": ["r²SCAN single point with electric field gradients, 2 runs (22 atoms): 21 s (540 k-points) and 33 s (240 k-points) on 16 vCPUs.", "r²SCAN single point (22 atoms, 240 k-points): 41 s on 16 vCPUs (Intel Xeon).", "Together these used 25 vCPU-minutes."]}}